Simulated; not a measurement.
{"formula": "RbMnW2O8", "space_group": "C2/m", "property": "electric field gradients and quadrupole couplings", "method": {"name": "r²SCAN+U (U = 1.7 eV on Mn and 3 eV on W)", "program": "dft", "known_error": "In our tests on 74 crystals, none a known magnet or with a U, 83 quadrupole couplings lay typically 10% from the measured ones, but small ones can be far off, and in four salts with nearly degenerate d orbitals Fe's Mössbauer splittings were mostly 1.6 to 3 times too large."}, "notes": ["The gradients are for atoms at rest. Vzz is the tensor's principal value of largest size. A coupling is the size of eQVzz/h, for the isotope's tabulated quadrupole moment Q (Stone, IAEA, INDC(NDS)-0833, 2021). A site's number counts its element's sites in the structure's order.", "Spin–orbit coupling is left out, which can move the gradients at and beside W. In our tests it moved some heavy elements' by next to nothing, and Bi's in Bi₂Se₃ by over half.", "We haven't compared a gradient at W with measurement, so the known error doesn't cover it.", "The gradients are those of the magnetic state, whose order, uneven filling of the orbitals or slight distortion can give a site a gradient or an asymmetry that the structure's symmetry forbids. Where it makes a site's atoms differ, the largest is given. An NQR line leaves out the hyperfine field of that order, which would split it.", "The remaining notes are on the crystal's structure and ground state.", "In our tests on oxides, the gap in r²SCAN with a U missed measured ones by 0.5 eV on average, and was about as often too wide as too narrow.", "r²SCAN+U can choose the wrong magnetic order, or give one to a crystal that really has none."], "caution": "Some of these results are doubtful; see the notes after them.", "values": {"sites": {"Rb": {"Vzz_1e21_V_per_m2": -4.75, "asymmetry": 0.12, "isotope": "87Rb", "quadrupole_coupling_size_MHz": 15.3, "highest_NQR_line_MHz": 7.69}, "Mn": {"Vzz_1e21_V_per_m2": -4.81, "asymmetry": 0.06, "Vzz_axis": "at 86° to its shortest bond (to O)", "isotope": "55Mn", "quadrupole_coupling_size_MHz": 38.4, "highest_NQR_line_MHz": 11.5}, "W": {"Vzz_1e21_V_per_m2": -4.11, "asymmetry": 0.89}, "O1": {"Vzz_1e21_V_per_m2": 2.55, "asymmetry": 0.84, "isotope": "17O", "quadrupole_coupling_size_MHz": 1.58, "highest_NQR_line_MHz": 0.428}, "O2": {"Vzz_1e21_V_per_m2": -0.92, "asymmetry": 0.51, "isotope": "17O", "quadrupole_coupling_size_MHz": 0.572, "highest_NQR_line_MHz": 0.164}, "O3": {"Vzz_1e21_V_per_m2": 6.03, "asymmetry": 0.12, "isotope": "17O", "quadrupole_coupling_size_MHz": 3.73, "highest_NQR_line_MHz": 1.12}}}, "structure": {"cell": {"a": 10.09, "b": 5.652, "c": 7.447, "beta": 93.13}, "sites": [["Rb", "2a", 0, 0, 0], ["Mn", "2c", 0, 0, 0.5], ["W", "4i", 0.3395, 0, 0.2675], ["O", "4i", 0.177, 0, 0.3431], ["O", "4i", 0.33, 0, 0.0335], ["O", "8j", 0.072, 0.2369, 0.6598]], "relaxed_in": "r²SCAN+U (U = 1.7 eV on Mn and 3 eV on W)", "starting_structure": "a calculated one from the Open Quantum Materials Database"}, "ground_state": {"method": "r²SCAN+U", "program": "dft", "energy_above_hull_meV_per_atom": 58, "magnetic_order": "antiferromagnetic"}, "notes_on_the_results": {"notes": ["By Löwdin's projections, Mn's d orbitals hold 4.93 electrons, and dxy + dx²−y² − (dxz + dyz)/2 − dz² is −0.46, with z along the axis of Vzz. These counts move charge from anions to cations, so they compare only between sites with like neighbours, and to about 0.03 electron. A positive imbalance makes Vzz more positive, but uneven p orbitals, which aren't counted, often outweigh it.", "Where the asymmetry is near 1, Vzz's sign and axis say little.", "The remaining notes are on the crystal's structure and ground state.", "The electrons with a U may settle in several states, and this is the lowest that a search found in this cell."]}, "run_times": {"this_property": ["r²SCAN+U single point with electric field gradients (24 atoms, 90 k-points, spin-polarised): 70 s on 16 vCPUs (Intel Xeon).", "r²SCAN+U single point (24 atoms, 90 k-points, spin-polarised): 1.9 min on 16 vCPUs (Intel Xeon).", "Together these used 48 vCPU-minutes."]}}